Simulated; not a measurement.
{"step": "Mo(C6H6)2* → Mo(C6H6)* + C6H6*", "covered_by": "NH*, 18 in the cell, or 10.8 a nm²", "abbreviations": {"C6H6": "benzene, C6H6"}, "face": "Mo(321)", "about": "Part of a network of reactions for the thermal atomic layer deposition of Mo on itself. The slab was cut from the crystal at rev-vdW-DF2's lattice (a = 3.149 Å), and is 8.2 Å thick, with its lowest 45% of atoms held. It has narrow (110) terraces, between close-packed steps. In rev-vdW-DF2's tests of this slab with Cl, CO and an adatom, a finer k-mesh than the energies' moved an energy of adsorption by up to 0.02 eV (0.9%), a wider cell (where the site was the same) by 0.010 eV (0.5%), and more held layers by 0.007 eV (0.4%), where the percentages are of those energies' mean size.", "method": "Plane-wave PAW DFT in our DFT code. rev-vdW-DF2 made the structures and vibrations, from starts that learned potentials proposed, and r²SCAN+rVV10, optB88-vdW and RPBE are single points on those structures. optB88-vdW is close kin to rev-vdW-DF2, so their agreement shows little. RPBE has no dispersion, so it binds large fragments too weakly, to the slab and to each other. A star marks what is adsorbed. Energies are electronic, with no zero-point energy unless they say so. PET-MAD ran with D3 dispersion. The slab is Mo99, with its lowest 45 atoms held, in a cell of 1.67 nm² by 27.5 Å, with a dipole correction. Its k-mesh is 2×2 shifted for structures and 2×2 shifted for energies, which are extrapolated from a Gaussian smearing of 0.2 eV. Each energy had a search for lower electronic states. rev-vdW-DF2's also tested for a magnet, and the other methods have spin only where it found one. In a bond or a structure the slab's atoms are marked (s) and the layer's (l), and z is from the slab's highest atom under the layer alone. Atoms count as bonded within 1.22 times the sum of their covalent radii plus 0.1 Å, and hollows of different stacking aren't told apart. Wavenumbers are with the slab held still, so by the reduced mass the stretch of a bond to one of its atoms is too low, by up to about half where that atom is much the lighter. The layer is held still too, so the stretch of a heavy atom's bond to one of its light atoms can be several times too low. The layer's copies are spectators, and whatever the equation names is added to them. Every structure has that same count, which stay whole on the slab but are arranged anew, and its energy is taken against the layer alone, as its own search arranged it, which needn't be the lowest way. What is added can squeeze the spectators into the rest of a small cell, which can cost more than on a wide face at this coverage. Only a metal atom that is added, bare or in a complex, may bond to spectators, and not if one of its ligands is their like. Any other bond to one counts as another species, and so as another step. Whether such a layer would form, or last at a process's temperature, isn't tested here. Each reactant and product is at its lowest found, in a cell of its own with the whole layer. But Mo(C6H6)2* was sought by landing the free molecule, so a lower form may lie behind a barrier. A path may pass through such a form, and the values still count from the given one.", "the_layer_alone_in_rev-vdW-DF2": {"copies_by_their_bonds": {"N to 3 Mo": 18}}, "search": "The learned potential PET-MAD began 32 scans, tried tops in 128 further arrangements of the spectators, and refined the lowest. A further search put DFT's top on the clean face among the spectators. DFT tried only the lowest few paths, and a lower one may exist. Moves between sites, of the spectators too, are taken to be faster than the step.", "known_errors": ["Against 15 barriers of small molecules on Ru, Rh, Ir and NiAl, derived from measurements (three are those of functionals that match molecular beams, one of them RPBE), the mean absolute error was 0.41 eV (46% of the mean size) in rev-vdW-DF2, 0.50 (55%) in r²SCAN+rVV10, 0.35 (39%) in optB88-vdW and 0.16 (18%) in RPBE. On average rev-vdW-DF2 put the 7 from the gas 0.56 eV (77%) too low, the 5 splittings on the surface 0.29 eV (31%) too low and the 3 recombinations 0.28 eV (22%) too high. In rev-vdW-DF2, 29 differences between them of over 0.2 eV (0.87 on average) were 58% off, and 86% had the right sign. So rev-vdW-DF2 missed our pass mark (0.2 eV and 25%, with differences under 50% off and 85% right in sign). RPBE met it. Trends between faces are barely tested. No measured case had a halogen, a precursor or a large ligand, or was on Mo or a silicide.", "In all 26 whole reactions that were checked against tabulated enthalpies (of metal halides, carbonyls and RuO₄), all four methods put the way from the gaseous precursor to the film too far uphill, by a mean 1.6 to 1.9 eV a molecule (47% to 57% of the mean size). Their spread doesn't show this error, and how it's shared among the steps is unknown.", "That check is of clean faces. Among spectators only two values were checked, water's binding among O on Ru and CO's barrier to burning among O on Rh (with 0.44 of a layer, against the measured 0.5), and the mean absolute error was 0.18 eV (20% of the mean size) in rev-vdW-DF2, 0.33 (37%) in r²SCAN+rVV10, 0.18 (21%) in optB88-vdW and 0.27 (30%) in RPBE. These are too few for a pass.", "A lower arrangement may exist. A fragment that is no step's reactant has seldom had such a start.", "Of 161 random states and tops on covered faces, a search twice as long from another seed found one lower by over 0.1 eV for 29 (18%), by 1.12 eV at most, and only a higher one for 25. It found one for 1 of the 2 that had none.", "In 14 random cases with no spin in the narrower cells, VASP's r²SCAN+rVV10 gave the saddles' heights over their two ends within 0.008 eV of this program's on average (1.0% of their mean size), and 0.04 eV at worst."], "outcome": "The top is a saddle that was converged on DFT's forces, with a negative curvature along its mode. DFT relaxations from its two sides gave the structures before and after it. Those could stop at 0.05 eV/Å, so either may be a shelf and no true minimum.", "top_above_the_reactants_eV": {"covered": {"rev-vdW-DF2": 1.11, "r²SCAN+rVV10": 1.15, "optB88-vdW": 1.07, "RPBE": 2.26, "range": "1.19 eV, 85% of their mean size (0.08 eV without RPBE)"}}, "top_above_the_free_molecule_eV": {"covered": {"rev-vdW-DF2": 0.54, "r²SCAN+rVV10": 0.42, "optB88-vdW": 0.32, "RPBE": 2.61, "range": "2.29 eV, 235% of their mean size (0.22 eV without RPBE)", "signs": "agree"}}, "rates": {"about": "By transition-state theory, at kT/h over the highest in free energy of the top and the two sides, with no tunnelling, diffusion or count of equivalent paths. Where two fragments meet, a constant is per site, and is to be multiplied by both coverages. The adsorbate's atoms vibrate harmonically on a rigid slab, with imaginary modes and those under 50 cm⁻¹ raised to that, which understates the entropy of what is loosely bound. They leave out the layer's own vibrations and the entropy of its arrangements. The products apart have no energy here, so no rise to them is counted.", "°C": [200, 300, 400], "forward": {"rev-vdW-DF2_zero_point_change_to_the_top_eV": -0.09, "rev-vdW-DF2_prefactor_over_the_top_at_300_°C_per_s": "4.3e+11", "log10_rate_constant_per_s": {"rev-vdW-DF2": [0.7, 2.7, 4.1], "r²SCAN+rVV10": [0.4, 2.4, 3.8], "optB88-vdW": [1.2, 3.1, 4.4], "RPBE": [-11.5, -7.4, -4.6], "range": [12.7, 10.5, 9.0], "range_without_RPBE": [0.8, 0.7, 0.6]}}, "from_the_gas": {"about": "Of an ideal gas that is trapped at every collision, and then either leaves or takes this step, on 15 sites a nm². It assumes a free way to where the path begins, which may be a ready hole in the layer, so the real chance may be orders of magnitude lower.", "collisions_per_site_and_s_at_10_Pa": [5100.0, 4600.0, 4300.0], "log10_chance_per_collision_if_the_way_in_is_free": {"rev-vdW-DF2": [-10.2, -9.1, -8.3], "r²SCAN+rVV10": [-8.9, -8.1, -7.5], "optB88-vdW": [-7.9, -7.2, -6.7], "RPBE": [-32.3, -27.4, -23.9], "range": [24.4, 20.2, 17.2], "range_without_RPBE": [2.3, 1.9, 1.6]}}}, "in_rev-vdW-DF2": {"apart": {"Mo(C6H6)2*": "it lies clear of the slab"}, "along_the_path": {"before": {"eV_against_the_top_on_the_structures_mesh": -0.5, "parting_Mo1–C20_Å": 2.34, "bonded": "Mo to 2 Mo; C to 1 Mo (×2); C to 2 Mo; Mo to a spectator's N"}, "top": {"eV_against_the_top_on_the_structures_mesh": 0.0, "parting_Mo1–C20_Å": 2.75, "bonded": "Mo to 1 Mo; C to 1 Mo (×2); C to 2 Mo; Mo to a spectator's N"}, "after": {"eV_against_the_top_on_the_structures_mesh": -1.43, "parting_Mo1–C20_Å": 4.44, "bonded": "Mo to 2 Mo; Mo to a spectator's N (×2)"}}, "at_the_top": {"bonds_to_the_slab_Å": {"Mo1–Mo(s)": [2.61], "C20–Mo(s)": [2.27], "C22–Mo(s)": [2.45, 2.61], "C24–Mo(s)": [2.65]}, "own_bonds_Å": {"Mo1–C2": 2.25, "Mo1–C4": 2.22, "C2–C4": 1.44, "Mo1–C6": 2.23, "C4–C6": 1.43, "Mo1–C8": 2.19, "C6–C8": 1.43, "Mo1–C10": 2.26, "C8–C10": 1.43, "Mo1–C12": 2.31, "C2–C12": 1.43, "C10–C12": 1.43, "C14–C16": 1.42, "C16–C18": 1.38, "C18–C20": 1.45, "Mo1–H21": 1.98, "C20–H21": 1.14, "C20–C22": 1.48, "C14–C24": 1.39, "C22–C24": 1.44}, "bader_charge_e": -0.35, "bader_charges_e": {"Mo1": 0.94, "C2": -0.14, "C4": -0.15, "C6": -0.14, "C8": -0.14, "C10": -0.15, "C12": -0.12, "C14": -0.04, "C16": -0.05, "C18": -0.02, "C20": -0.23, "C22": -0.16, "C24": -0.09}, "work_function_eV": {"the_layer_alone": 2.89, "with_it": 3.29}, "wavenumbers_cm-1": "30i 39 68 74 87 114 124 134 151 184 226 259 317 356 369 400 417 430 436 552 558 584 589 602 638 677 749 752 760 778 806 812 820 848 853 881 913 939 945 966 968 976 985 987 1030 1096 1109 1113 1130 1137 1179 1262 1292 1307 1379 1381 1394 1398 1416 1434 1445 1450 1529 2400 3026 3045 3050 3052 3070 3072 3074 3079 3081 3097 3101", "to_the_nearest_spectators_Å": ["Mo1–N(l) 2.45", "H23–H(l) 1.90", "H5–H(l) 1.97", "C16–H(l) 2.29"], "structure_Å": "Mo1 0.00 0.00 2.61; C2 0.41 -1.41 4.32; H3 1.21 -2.12 4.48; C4 -0.78 -1.81 3.61; H5 -0.84 -2.83 3.22; C6 -1.87 -0.91 3.42; H7 -2.76 -1.22 2.87; C8 -1.74 0.45 3.86; H9 -2.54 1.17 3.68; C10 -0.58 0.84 4.62; H11 -0.48 1.87 4.97; C12 0.46 -0.10 4.87; H13 1.37 0.24 5.38; C14 3.26 4.49 3.25; H15 3.82 5.36 3.58; C16 1.84 4.46 3.39; H17 1.33 5.34 3.79; C18 1.12 3.32 3.12; H19 0.05 3.30 3.35; C20 1.74 2.13 2.59; H21 1.50 1.17 3.16; C22 3.20 2.19 2.36; H23 3.73 1.24 2.46; C24 3.92 3.37 2.77; H25 5.01 3.30 2.86; Mo(s) -0.50 0.46 0.09; Mo(s) 1.86 1.86 0.34; Mo(s) 4.18 3.16 0.15; N(l) 0.48 -1.34 0.62; H(l) 5.39 1.10 1.54; H(l) -1.86 -2.90 1.54; H(l) 1.99 4.55 1.11"}}, "notes": ["Mo(C6H6)2* is bound differently on the clean face (Mo to 6 Mo; C to 2 Mo (×4); C to 1 Mo (×5)), so the two faces' values are of unlike states.", "On the clean face, the Mo–C distance is already 2.86 Å in the minimum before the saddle, which is past what counts as a bond. ", "In RPBE the reactant lies above the free molecule at this structure, so barriers and rates from that state mean little there."], "doubts": ["Some of these results are doubtful; see the notes after them."], "notes_on_the_results": {"doubts": ["In rev-vdW-DF2 1 of 6 starts of Mo(C6H6)2* didn't stay as they were. The lowest of those became Mo(C6H6)* + C6H6*, 3.71 eV above the given state, which may be short-lived.", "On PET-MAD 8 of 56 starts of Mo(C6H6)2* broke up, so it may split where it reaches the slab, as most of those starts put it in a ready hole in the layer. Its state is only the lowest that stayed whole.", "Mo(C6H6)2* on the clean face has a ring that lies on the slab, and holds its Mo by only one carbon, so it's well on the way to splitting."]}, "run_times": ["a search for a fragment's layers with the learned potential PET-MAD (171 atoms): 4,834 s on 16 vCPUs (Intel Xeon).", "anneals by molecular dynamics, and relaxations with a learned potential, and not DFT (135 atoms): 93 s on one shared H100.", "relaxations with a learned potential, and not DFT (135 atoms): 2 s on one shared H100.", "rev-vdW-DF2 relaxation of a slab in our DFT code, 4 runs (135 atoms): 174 to 371 s each on 16 vCPUs (AMD EPYC, Intel Xeon).", "rev-vdW-DF2 single point on a slab in our DFT code, with a search for lower electronic states, 4 runs (135 to 160 atoms): 76 to 890 s each on 16 vCPUs (AMD EPYC, Intel Xeon).", "a search for a fragment's poses with the learned potential PET-MAD (124 atoms): 1,890 s on 16 vCPUs (AMD EPYC).", "a search for a step's saddles with the learned potential PET-MAD, 3 runs (124 to 160 atoms): 1,441 to 6,046 s each on 16 vCPUs (AMD EPYC, Intel Xeon).", "a search for a fragment's poses among spectators with the learned potential PET-MAD (160 atoms): 2,200 s on 16 vCPUs (Intel Xeon).", "rev-vdW-DF2 search for a saddle and its ends in our DFT code, with the learned potential PET-MAD choosing the steps (160 atoms): 2,954 s on 16 vCPUs (Intel Xeon).", "r²SCAN+rVV10 single point on a slab in our DFT code, with a search for lower electronic states, 2 runs (135 to 160 atoms): 622 to 942 s each on 16 vCPUs (AMD EPYC, Intel Xeon).", "optB88-vdW single point on a slab in our DFT code, with a search for lower electronic states, 2 runs (135 to 160 atoms): 114 to 135 s each on 16 vCPUs (AMD EPYC, Intel Xeon).", "RPBE single point on a slab in our DFT code, with a search for lower electronic states, 2 runs (135 to 160 atoms): 81 to 127 s each on 16 vCPUs (Intel Xeon).", "rev-vdW-DF2 force constants of an adsorbate by finite differences in our DFT code, 5 runs (160 atoms): 1,340 to 2,145 s each on 16 vCPUs (AMD EPYC, Intel Xeon)."]}